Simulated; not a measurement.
{"formula": "Mn4RhS8", "space_group": "C2/m", "property": "Bader charges", "method": {"name": "r²SCAN, with Bader's analysis of the density", "program": "our DFT code", "known_error": "In our tests on over 100 crystals, our DFT code's and VASP's mean charges of an element differed by 0.01 e in the median, and by about 0.3 e at most, in perchlorates, where our DFT code's match a calculation with all the electrons."}, "notes": ["Sites are numbered by element in the order of the structure's list, and are given only where an element's atoms differ by 0.05 e or more.", "A Bader charge is not an oxidation state: in a salt it's usually smaller, and in an alloy it also counts how the atoms share the space.", "Our own script averages the atoms' charges, and gives any maximum of the density on a bond between two like atoms of a non-metal or metalloid to those atoms.", "Electrons between the atoms, as in an electride, count as an atom's unless the density has a maximum there.", "The remaining notes are on the crystal's structure and ground state.", "r²SCAN can give a metal moments that are too large, or that the real one lacks, and can choose the wrong order."], "caution": "The crystal's structure or ground state is in some doubt; see the notes after the results.", "structure": {"cell": {"a": 11.089, "b": 6.833, "c": 7.898, "beta": 130.35}, "sites": [["Mn", "4g", 0, 0.2768, 0], ["Mn", "4i", 0.2747, 0, 0.5166], ["Rh", "2c", 0, 0, 0.5], ["S", "4i", 0.004, 0, 0.8081], ["S", "4i", 0.4604, 0, 0.1851], ["S", "8j", 0.2085, 0.2357, 0.666]], "relaxed_in": "r²SCAN", "starting_structure": "a calculated one from the Alexandria database"}, "values": {"mean_charges_e": {"Mn": 1.31, "Rh": 0.59, "S": -0.73}, "charges_of_unlike_sites_e": {"S1": -0.73, "S2": -0.79, "S3": -0.69}, "mean_basin_volumes_Å3": {"Mn": 9.6, "Rh": 14.2, "S": 22.0}}, "ground_state": {"method": "r²SCAN", "program": "our DFT code", "energy_above_hull_meV_per_atom": 44, "magnetic_order": "antiferromagnetic"}, "notes_on_the_results": {"notes": ["The remaining notes are on the crystal's structure and ground state.", "In its magnetic order, a distortion strains the crystal by up to 0.3% and shifts atoms by up to 0.03 Å, which is averaged out in the structure that is given.", "The ground state's bands, in r²SCAN, touch or overlap only slightly, and that functional can close a real gap."]}, "run_times": {"this_property": ["Our DFT code, r²SCAN single point with Bader charges (26 atoms, 216 k-points, spin-polarised): 1.8 min on 16 vCPUs (AMD EPYC)."]}}